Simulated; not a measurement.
{"formula": "Tl3Ce2MnS6", "space_group": "C2/m", "property": "plasma frequency and Fermi velocity", "method": {"name": "r²SCAN+rVV10", "program": "The DFT code and BoltzTraP2 26.3.1", "known_error": "In our tests on 28 metals, its plasma frequencies missed the measured ones by 13% in the median and were mostly too high, most of all in the magnets Fe and FeSn, at 1.7 and 2.6 times the measured."}, "notes": ["BoltzTraP2 interpolated the bands from 484 irreducible k-points. The sums over the Fermi surface are at 300 K, without spin–orbit coupling, averaged over magnetic domains. The plasma frequency is Drude's, unscreened. All electrons are taken to have one mean free path λ, which isn't calculated. Correlations that make electrons heavier are left out.", "These are the figures of the magnetic order that is given, and can change much with that order.", "Where Ce's 4f states lie at the Fermi level, their correlation can make the real velocity and plasma frequency far lower.", "The remaining notes are on the crystal's structure and ground state.", "r²SCAN leaves the 4f electron of trivalent Ce at the Fermi level, which can make an insulator a metal. A partly filled 4f shell has several states in r²SCAN, and a calculation can end in one that is up to 0.1 eV per atom above the lowest.", "Without a U, r²SCAN+rVV10 can turn an insulating sulfide or selenide with moments into a metal, as r²SCAN did GaV₄S₈ in our tests, though most such metals had no gap in HSE06 either.", "r²SCAN+rVV10 can give a metal moments that are too large, or that the real one lacks, and can choose the wrong order."], "caution": "Some of these results are doubtful; see the notes after them.", "values": {"plasma_frequency_eV": 0.03, "rms_fermi_velocity_1e5_m_per_s": 0.03, "resistivity_times_mean_free_path_1e-16_ohm_m2": null}, "structure": {"cell": {"a": 6.922, "b": 11.965, "c": 7.784, "beta": 107.28}, "sites": [["Tl", "2a", 0, 0, 0], ["Tl", "4g", 0, 0.3318, 0], ["Ce", "4h", 0, 0.1666, 0.5], ["Mn", "2d", 0, 0.5, 0.5], ["S", "4i", 0.2455, 0, 0.7017], ["S", "8j", 0.2259, 0.3402, 0.6976]], "relaxed_in": "r²SCAN+rVV10", "starting_structure": "a calculated one from the Alexandria database"}, "ground_state": {"method": "r²SCAN+rVV10", "program": "dft", "energy_above_hull_meV_per_atom": 38, "magnetic_order": "antiferromagnetic", "kind_of_order_is_decided_in_this_method": false}, "notes_on_the_results": {"notes": ["On their own k-mesh, these sums have 1.47 states per eV and atom at the Fermi level.", "The resistivity times λ is 1200 × 10⁻¹⁶ Ω m² at 8° from the normal to the ab plane, 1400 along b and 1500 at 8° from a, with a harmonic mean of 1400. A product of over 999 isn't given as a value, since it is only rough, and the k-mesh's noise can make it far too low.", "A plasma frequency under 0.2 eV may be mostly the k-mesh's noise.", "The remaining notes are on the crystal's structure and ground state.", "The magnetic order is undecided, since the lowest states are too close to rank with confidence.", "The ground state's Fermi level lies less than 0.1 eV above a gap of about 0.5 eV, with 2 electrons between them for every 24 atoms, and less than 0.1 eV below a gap of about 0.6 eV, with 2 holes between them for every 24 atoms."]}, "run_times": {"this_property": ["r²SCAN+rVV10 single point with band energies, 5 runs (24 atoms, 180 k-points, spin-polarised): from 2.0 min (bands at 61 k-points) to 7.2 min (bands at 320 k-points) on 16 vCPUs (Intel Xeon), summing to 24 min.", "BoltzTraP2, band interpolation and Boltzmann transport, 3 runs (24 atoms, 4 bands): from 2 s (61 irreducible k-points) to 2 s (484 irreducible k-points) on 4 vCPUs, summing to 6 s.", "Together these used 6.4 vCPU-hours."]}}